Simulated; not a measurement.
{"material": "amorphous Ti₅₅Hf₂₇Al₁₈ oxide", "nominal_atomic_percent": {"Al": 6.19, "Hf": 9.28, "O": 65.64, "Ti": 18.9}, "how_its_cells_were_made": "The learned potential PET-MAD-S 1.6 cooled 6 melts of about 98 atoms (starting temperature 3700 to 4300 K) at 82 to 95 K/ps, with its pressure corrected to DFT's, to 45% of their starting temperature, and then to 300 K in a few ps. VASP, in r²SCAN+rVV10 without spin, then relaxed each glass's atoms and volume at 0 K. Springs kept the hot anions from pairing. So fast a quench leaves more disorder than a real glass has, and the composition may really crystallise or unmix.", "cell": "Number 2 of 6. One cell's values scatter about the glass's.", "atoms_in_the_cell": {"Al": 6, "Hf": 9, "O": 65, "Ti": 19}, "structure": {"method": "A learned potential's quench, last relaxed in r²SCAN+rVV10 by our DFT code.", "cubic_cell_side_angstrom": 10.394, "positions_angstrom": {"Al": [[8.76, 10.31, 9.85], [4.3, 10.19, 4.66], [3.37, 0.14, 9.15], [0.8, 2.2, 9.38], [2.75, 1.05, 1.09], [3.84, 8.12, 8.07]], "Hf": [[10.35, 4.58, 3.43], [9.5, 1.39, 4.58], [8.24, 8.42, 3.41], [0.69, 3.85, 6.47], [6.26, 1.84, 4.84], [3.24, 7.18, 0.41], [6.4, 9.32, 7.35], [3.3, 7.46, 5.4], [0.78, 8.1, 8.38]], "O": [[2.19, 0.4, 2.59], [4.71, 5.01, 7.15], [1.07, 2.96, 4.45], [7.67, 1.8, 3.43], [7.49, 5.86, 6.73], [2.71, 8.81, 9.33], [8.42, 7.7, 1.31], [3.11, 1.14, 7.63], [5.79, 10.35, 5.69], [4.93, 8.34, 0.97], [9.0, 0.75, 1.04], [6.46, 1.71, 1.02], [5.26, 4.01, 1.14], [3.84, 3.61, 3.7], [8.58, 9.95, 4.51], [6.7, 4.85, 9.03], [4.95, 2.63, 6.24], [1.11, 9.9, 7.6], [3.16, 9.45, 5.92], [5.06, 7.71, 6.76], [9.85, 2.66, 2.8], [6.89, 7.74, 8.75], [9.27, 3.56, 7.87], [3.17, 1.23, 4.9], [10.13, 5.93, 1.67], [1.83, 8.2, 1.64], [0.14, 1.77, 6.4], [1.66, 3.22, 8.21], [3.98, 6.32, 2.13], [6.49, 9.02, 2.62], [9.0, 5.91, 9.78], [4.14, 8.58, 3.81], [2.91, 5.11, 0.2], [7.08, 9.74, 0.16], [6.36, 4.03, 4.74], [4.55, 2.95, 9.17], [0.38, 3.42, 0.17], [1.05, 5.4, 5.03], [7.11, 2.21, 8.77], [9.88, 8.1, 6.88], [10.1, 8.93, 2.55], [4.42, 6.04, 4.6], [2.38, 7.31, 7.23], [9.23, 6.83, 4.43], [10.39, 5.73, 7.31], [4.47, 6.85, 9.17], [1.47, 7.86, 4.52], [7.99, 10.24, 8.11], [9.95, 8.91, 9.9], [1.15, 6.81, 10.06], [5.13, 0.76, 3.28], [4.82, 9.7, 8.39], [8.27, 4.95, 2.95], [6.5, 6.34, 1.24], [6.78, 6.94, 4.0], [9.77, 1.23, 9.05], [0.75, 0.05, 4.63], [1.67, 4.69, 2.32], [1.94, 0.99, 9.98], [7.94, 3.74, 0.64], [2.91, 2.62, 1.7], [7.94, 1.74, 5.97], [2.77, 3.91, 6.17], [9.18, 4.16, 5.19], [4.21, 0.38, 0.42]], "Ti": [[5.85, 6.06, 7.97], [8.35, 2.22, 1.72], [5.74, 0.15, 1.51], [6.65, 7.97, 0.19], [1.08, 4.97, 0.57], [3.59, 2.91, 7.63], [7.69, 5.25, 4.79], [3.73, 4.38, 1.85], [6.16, 3.24, 10.02], [8.15, 5.54, 1.15], [10.34, 7.78, 0.97], [1.76, 0.42, 6.27], [8.72, 5.27, 8.12], [5.35, 7.4, 2.88], [2.52, 2.27, 3.6], [4.45, 4.36, 5.36], [0.14, 6.96, 5.64], [8.5, 1.78, 7.77], [1.36, 9.22, 3.22]]}}, "density": {"method": "The volume that VASP's r²SCAN+rVV10 gave after the learned potential's quench.", "known_error": "It was 4% from the measured density (root mean square) in 45 oxide glasses and dense films.", "g_per_cm3": 5.5}, "thermal_conductivity": {"method": "Calculated by the harmonic theory of Allen and Feldman, in r²SCAN+rVV10 without spin, by our plane-wave PAW DFT code. That relaxed the cell's atoms again at its volume, to 0.003 eV/Å, and found its force constants by perturbation theory, at 500 eV and Γ. They were interpolated to 4×4×4 wavevectors, with the long-ranged forces of the Born charges. A mode's diffusivity sums its couplings to the others by the heat flux, and we gave that sum's delta function a Gaussian's standard deviation of 1.3 meV, which is four spacings of the lower half of the modes. The modes have Bose–Einstein statistics, and the structure is frozen at every temperature. Anharmonicity, the long free paths of sound waves, any electrons' heat and a film's interfaces are left out.", "known_error": "It usually reads low, and it failed its check on films. For about 55 bulk oxide glasses at room temperature, it gave a median 0.8 of the measured value, and 0.65 to 1.1 for eight in ten. About a quarter of those were measured as diffusivities, which we multiplied by our own heat capacities. For 19 oxide and nitride films the median was 0.8 too, but that range was 0.5 to 1.6, and it predicted the changes between one laboratory's films no better than assuming none. In–Zn and In–Ga–Zn oxides read 0.45 to 0.75, and no oxide of Hf or Zr could be checked. Other temperatures are nearly unchecked, and the cold values can be much lower still, as Si₃N₄'s was at 100 K.", "at_300_k_w_per_m_k": 1.06, "along_x_y_and_z_at_300_k_w_per_m_k": [1.02, 1.03, 1.13], "by_temperature_w_per_m_k": {"100 K": 0.446, "150 K": 0.673, "200 K": 0.846, "250 K": 0.972, "300 K": 1.06, "400 K": 1.18, "500 K": 1.25, "600 K": 1.29}}, "dielectric_response": {"method": "Perturbation theory in r²SCAN+rVV10 by our DFT code, on a shifted 2×2×2 mesh, with the ions' part from the harmonic modes at Γ. One soft mode can dominate that part in a cell.", "known_error": "These weren't themselves checked against measurements. In 356 oxide cells both constants were a median 2% above those of a method in VASP, whose static constant erred by about 25% against measured oxides. That one was 1.6 to 1.8 times too high for five of nine films with much La or Zr, and only 0.4 to 0.6 of the four highest measured constants, those of Nb₂O₅, SrTa₂O₆, LaLuO₃ and a bismuth borate.", "electronic_dielectric_constant": 4.88, "static_dielectric_constant": 25.5, "mean_born_charges_e": {"Al": 3.19, "Hf": 5.21, "O": -2.5, "Ti": 5.09}}, "run_times": ["r²SCAN+rVV10 relaxation, perturbation theory with a field and Allen–Feldman sums in our DFT code (99 atoms): 625 s on 16 vCPUs (AMD EPYC)."]}